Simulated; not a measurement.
{"formula": "Fe2OsBr8", "space_group": "C2/m", "property": "refractive index and optical absorption", "method": {"name": "r²SCAN+U+rVV10 by independent particles, moved to HSE06's gap, without excitons, local fields, phonons or spin–orbit coupling", "program": "dft", "known_error": "We have no test on magnets, and in our tests on 54 other crystals with direct gaps over 1.2 eV, it missed the refractive index measured below the gap by 3% on average."}, "notes": ["Spin–orbit coupling, which is left out, may change the gap and this spectrum.", "HSE06 can hold up moments and open a false gap in a compound that is really a metal, as many with one d electron or a mixed valence are.", "The onsets share the error of HSE06's gap. In our tests on 44 magnetic insulators of 3d metals, HSE06 missed the measured gap, mostly an edge of absorption, by 0.7 eV on average, and was usually too wide.", "Coordinates of k are in the reciprocal axes of the conventional cell.", "The remaining notes are on the crystal's structure and ground state.", "The magnetic orders were compared without spin–orbit coupling, which is strong on Os, and can change which is lowest.", "r²SCAN+U+rVV10 can choose the wrong magnetic order, or give one to a crystal that really has none."], "caution": "Some of these results are doubtful; see the notes after them.", "structure": {"cell": {"a": 13.604, "b": 7.296, "c": 6.464, "beta": 90.51}, "sites": [["Fe", "4i", 0.1634, 0, 0.4433], ["Os", "2a", 0, 0, 0], ["Br", "4i", 0.1627, 0, 0.8287], ["Br", "4i", 0.3275, 0, 0.3342], ["Br", "8j", 0.064, 0.2359, 0.2457]], "relaxed_in": "r²SCAN+U+rVV10 (U = 2.5 eV on Fe)", "starting_structure": "a calculated one from the Alexandria database"}, "values": {"refractive_index_at_long_wavelengths": 2.29, "electronic_permittivity": 5.27, "refractive_index_at_589_nm": 2.63, "refractive_index_at_589_nm_by_polarisation": {"along b": 2.33, "nearly perpendicular to the ab plane": 2.66, "at 8° from a": 2.88}, "birefringence_at_long_wavelengths": 0.407, "birefringence_at_589_nm": 0.553, "abbe_number": null, "onset_of_direct_absorption_at_1_per_μm_eV": 1.49, "onset_above_band_gap_eV": 0.25, "onset_of_direct_absorption_at_10_per_μm_eV": 1.52, "direct_absorption_at_589_nm_per_μm": 4.6, "efficiency_of_an_ideal_solar_cell_0.5_μm_thick_by_direct_absorption_percent": 23.8}, "ground_state": {"method": "r²SCAN+U+rVV10", "program": "dft", "energy_above_hull_meV_per_atom": 103, "magnetic_order": "ferrimagnetic"}, "notes_on_the_results": {"notes": ["Every transition is moved up by 0.98 eV, which makes the least direct gap 1.49 eV, as in HSE06. The band gap in HSE06 is 1.24 eV, and without a phonon or the flip of a spin nothing is absorbed between the two.", "The transition across r²SCAN+U+rVV10's least direct gap, at a point near k = (0.46, 0.49, 0.21), is weak: its Kane energy 2|p|²/m is 0.11 eV, as a mean over polarisations. No transition at that point up to 3.0 eV higher has a mean Kane energy of 1 eV. But absorption is strong just above that gap, so the transition across the least direct gap doesn't describe the edge.", "The polarisations' onsets lie close together: their spread, from where one reaches 1 per μm to where all do, is 0.07 eV.", "Up to 8 eV, the mean ε₂, smoothed by 0.1 eV, has 6 peaks, of which the lowest in energy and the most prominent are 3.6 at 1.6 eV, 3.6 at 2.4 eV, 3.7 at 4.4 eV and 4.0 at 7.3 eV.", "Light of 589 nm lies above the direct gap, so the index there is the real part of a complex one, which we haven't tested and which can change fast with the wavelength. The mean index doesn't rise from 656 nm to 486, where it is 2.21 and 1.98, so it has no Abbe number.", "Sunlight (AM1.5G) offers 38.1 mA/cm² above the band gap of 1.24 eV, of which a film 500 nm thick on a mirror, with no reflection at its front, absorbs 27.7 by direct transitions. With only the radiative loss of a perfect absorber with that gap, a film's efficiency would be 23.8%. That is as uncertain as the absorption near the edge.", "The shift exceeds the gap that it corrects, so the strength of the absorption near the edge is uncertain. Where that absorption is strong, the index is uncertain too, even at long wavelengths. In a magnet one shift for all transitions is crude, and those within an ion's own shell, which colour many such crystals, are missing. Local fields would lower the index and the absorption most for light polarised perpendicular to its chains. If p, d or f levels of Os form a band edge, spin–orbit coupling mixes them, which can brighten a weak or forbidden transition, though not one that parity forbids.", "The remaining notes are on the crystal's structure and ground state.", "The crystal's relaxation moved far from the starting structure.", "The crystal has moments on Os, which has no U, and in our tests on such compounds the gap in r²SCAN+U+rVV10 was typically a third of HSE06's."]}, "run_times": {"this_property": ["HSE06 single point with band energies (11 atoms, 30 k-points, bands at 7 k-points, spin-polarised): 96 s on 16 vCPUs (Intel Xeon).", "r²SCAN+U+rVV10 single point with independent-particle optics (11 atoms, 120 k-points, 60-point k-mesh for the optics, 127 bands, k·p interpolation between the k-points, spin-polarised): 59 s on 16 vCPUs (Intel Xeon).", "r²SCAN+U+rVV10 single point with independent-particle optics (11 atoms, 120 k-points, 1 k-point for the optics, 33 empty bands, spin-polarised): 69 s on 16 vCPUs (Intel Xeon).", "Together these used 60 vCPU-minutes."]}}